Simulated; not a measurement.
{"film": "amorphous In–Ga–Zn oxide (In:Ga:Zn = 4:1:1)", "defect": "one added H", "method": "Plane-wave PAW DFT in VASP 6.6.1, with the potentials In_d, Ga_d_GW, Zn, O and H, at 450 eV, in a periodic amorphous cell of about 72 metal atoms, made self-consistent at the one k-point (¼, ¼, ¼). Each run begins with a rough one in PBEsol, which in a charged cell gives a BRMIX warning, as it starts from neutral atoms. Every run is a single point at a structure that r²SCAN relaxed in our DFT code, in a cell that a learned potential had quenched. A defect's structure is a minimum from a search about one site. It needn't be the lowest there, nor its charge the stable one. The cell has one defect for about 100 O, and a uniform background cancels any charge. Its O are matched to the perfect film's by the least movement, which also names any vacant site, and a distance from the defect is from the nearest of that site and its H. r²SCAN and LAK are meta-GGAs, and HSE06 is a screened hybrid. A quadrupole coupling, as NMR sees it, is C_Q = eQV_zz/h, where V_zz is the largest principal value in size of the electric field gradient at the nucleus, with the atoms at rest and no spin. η is that tensor's asymmetry, from 0 to 1, and near 1 the sign of C_Q means little. Q is 2.85783 for ²H, −25.58 for ¹⁷O, 772 for ¹¹⁵In, 107 for ⁷¹Ga and 122 for ⁶⁷Zn, in mb (Pyykkö, Mol. Phys. 116, 1328, 2018), the last good to 8%. The cores are frozen, so their polarisation is left out. The atoms described are any H, any hydroxyl's O, the nearest metal to any H on metal and, where electrons are trapped, the nearby metal or pair of metals whose spheres gain most s electrons in r²SCAN. Beside an H, those must also match the metals that hold the electrons in our DFT code. If that leaves no O or no metal, the most changed one is added, which is that within 4 Å whose 1s level the defect moves most, up or down. In, Ga and Zn count as bonded to O within 2.65, 2.35 and 2.5 Å, and to H within 2.45, 2.2 and 2.25, and H to O within 1.3.", "film's_making": "The film is modelled by 7 cubic, periodic and stoichiometric cells of 174 atoms, with no surface and no hydrogen of their own. A learned potential cooled each from a melt, at 10 K/ps from 1,900 to 700 K, at no pressure. 1 more of this film's cells was dropped for beginning to crystallise. r²SCAN relaxed the cells to zero pressure, though a cube keeps a shear stress of about 1 GPa, and aged them: it put a vacancy (neutral, and +2) or a proton at each O, or a hydride beside each metal atom, relaxed, undid that and relaxed again, and kept any form that was over 0.04 eV lower with no O–O or metal–metal bond. A wider search can still find lower ones. A sputtered or ALD film isn't made so, and its structure may differ.", "known_errors": "Against PySCF's r²SCAN with all electrons in 11 small molecules, the gradients at In, Ga and Zn were on average 10 to 12% too small with the usual potentials, and 2 to 4% with semicore ones, which free the next s and p shells. With either they were about 4% too small at O, and 3% too large at H. In four cells of amorphous InGaZnO₄, semicore potentials raised In's by 10%, Ga's by 9% and Zn's by 4%. No value here is corrected for that. In five defects' cells with the usual potentials, a cutoff of 600 eV or four k-points moved an element's in r²SCAN by under 1% on average. No larger cell was tried, and no second code has repeated a film.", "lab_check": "Against seven measured couplings of Zn, Ga and O in crystalline oxides and hydroxides, r²SCAN's median miss was 20%, which misses our bar of 15%, LAK's 20% and HSE06's 18%. r²SCAN's were 20 to 26% too small at three Ga, 43% at the one Zn, and up to 17% too large at three O. With semicore potentials, which we tried afterwards, its median miss was 18%. We found none at In or H, or in a film.", "series": "Quadrupole couplings: added H atoms in amorphous In–Ga–Zn oxide (In:Ga:Zn = 4:1:1)", "cell": {"name": "cell 6, site 143", "atoms_with_no_defect": "In48 Ga12 Zn12 O102", "side_Å": 13.17, "film's_density_g/cm³": 6.37}, "charge": "−1", "hydrogen_is": "H on metal", "atoms_within_4_Å_of_the_defect_or_described_below,_by_their_numbers_in_this_cell,_xyz_in_Å": "H 174: 0.00 0.00 0.00; Ga 59: -0.36 1.10 1.16; In 1: 0.80 -0.09 -1.82; O 94: -1.23 0.52 -2.14; O 167: -1.28 -0.04 2.21; O 90: 1.39 1.25 1.87; O 132: 1.47 1.91 -1.25; O 143: 2.45 -0.92 -0.77; O 79: -1.15 2.56 0.34; In 44: 2.88 1.01 0.27; In 41: -0.73 2.59 -1.86; O 144: 0.32 -1.89 -2.79; In 36: -3.09 -0.49 -1.33; O 162: 1.54 -2.18 2.26; O 160: -0.99 -3.14 1.24; In 13: -0.58 -1.97 2.88; O 123: -2.48 -2.50 -1.06; In 26: 2.08 -0.35 3.14; Zn 69: 1.69 -3.01 -1.91; O 87: -3.62 1.40 -0.83", "about_this_form": ["This form came from a search for H on metal, which usually isn't the lowest at this charge: in r²SCAN a hydroxyl beside a metal–metal bond is often lower.", "The film doesn't go back once this defect is undone, so its changes include a lasting rearrangement."], "nuclei": [{"nucleus": "²H of atom 174", "is": "an H on metal", "neighbours_(and_how_many_O_each_metal_has)": "Ga at 1.64 Å (3 O), In at 1.98 Å (5 O); nearest O at 2.52 and 2.55 Å", "C_Q_MHz": {"r²SCAN": 0.077, "LAK": 0.08, "HSE06": 0.079}, "η": {"r²SCAN": 0.12, "LAK": 0.12, "HSE06": 0.12}}, {"nucleus": "¹⁷O of atom 79", "is": "the most changed O within 4 Å", "neighbours_(and_how_many_O_each_metal_has)": "Ga at 1.85 Å (3 O), Ga at 1.85 Å (4 O), In at 2.24 Å (6 O)", "from_the_defect_Å": 2.82, "in_the_perfect_film": "Ga at 1.82 Å (4 O), Ga at 1.85 Å (4 O), In at 2.20 Å (6 O)", "moved_from_there_Å": 0.22, "in_the_perfect_film_in_r²SCAN": {"C_Q_MHz": 5.87, "η": 0.63}, "C_Q_MHz": {"r²SCAN": 6.47, "LAK": 6.11, "HSE06": 6.7}, "η": {"r²SCAN": 0.63, "LAK": 0.64, "HSE06": 0.62}}, {"nucleus": "⁷¹Ga of atom 59", "is": "the nearest metal to an H on metal", "neighbours": "O at 1.80, 1.85 and 1.89 Å; H at 1.64 Å; nearest metal In at 3.36 Å", "from_the_defect_Å": 1.64, "in_the_perfect_film": "O at 1.79, 1.85, 1.89 and 1.92 Å; nearest metal In at 3.05 Å", "moved_from_there_Å": 0.25, "in_the_perfect_film_in_r²SCAN": {"C_Q_MHz": -19.3, "η": 1.0}, "C_Q_MHz": {"r²SCAN": 11.8, "LAK": 12.1, "HSE06": 12.6}, "η": {"r²SCAN": 0.97, "LAK": 0.96, "HSE06": 0.97}}], "other_atoms_within_4_Å": {"columns": "the atom (and its neighbours), its distance from the defect in Å, C_Q in MHz in the perfect film in r²SCAN, the same here in r²SCAN, LAK and HSE06, and η here in r²SCAN", "rows": ["In 1 (5 O and 1 H, was 6 O) 1.98 -124 204 203 216 0.18", "O 94 (In4, was In3Ga) 2.52 1.81 -1.47 -1.38 -1.60 0.79", "O 167 (In2Ga) 2.55 5.28 4.93 4.66 5.18 0.61", "O 90 (In3Ga) 2.65 -3.16 -2.45 -2.40 -2.49 0.25", "O 132 (In5) 2.71 1.23 1.60 1.48 1.70 0.83", "O 143 (In3Zn2) 2.73 -2.26 -2.46 -2.27 -2.64 0.69", "In 44 (6 O) 3.07 104 160 157 168 0.54", "In 41 (6 O) 3.27 -143 -140 -138 -145 0.39", "O 144 (In3Zn) 3.38 -2.24 -2.38 -2.22 -2.55 0.22", "In 36 (6 O) 3.40 -361 -338 -336 -358 0.47", "O 162 (In4) 3.50 2.22 2.15 -2.00 2.31 0.97", "O 160 (In2Zn) 3.52 5.47 5.30 4.87 5.56 0.61", "In 13 (6 O) 3.54 95 107 105 115 0.56", "O 123 (In3) 3.67 5.24 5.10 4.75 5.37 0.49", "In 26 (5 O) 3.78 -164 -173 -171 -181 0.75", "Zn 69 (5 O) 3.94 -15.5 16.3 16.6 16.7 0.80", "O 87 (In3) 3.97 4.75 4.60 4.27 4.84 0.18"]}, "run_times": ["r²SCAN ground state, with core levels and field gradients, in VASP, 2 runs (174 to 175 atoms): 757 to 996 s each on 16 vCPUs (AMD EPYC, Intel Xeon).", "LAK ground state, with core levels and field gradients, in VASP (175 atoms): 1,093 s on 16 vCPUs (AMD EPYC).", "HSE06 ground state, with core levels and field gradients, in VASP (175 atoms): 4,320 s on 16 vCPUs (AMD EPYC)."]}